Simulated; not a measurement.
{"formula": "VMn11Ga2Al2", "space_group": "R-3m", "property": "relaxed structure and formation energy", "method": {"name": "r²SCAN", "program": "dft", "known_error": "On magnetic metals in our tests, it missed measured formation enthalpies by 0.08 eV per atom and volumes by 2% on average. Its competing phases and elements may have used any of our builds. Put on one zero, their energies agreed within 0.13 meV per atom in nine of ten, but about one magnetic run in fifty ended in another state."}, "notes": ["A learned potential took the relaxation's first steps, and DFT finished it. No distortion of lower symmetry was looked for, except any that an order of spins or orbitals brings, so the crystal may be unstable against one.", "The hull is built from a list of measured and predicted phases of these elements, in the same method. Most of those were relaxed by a learned potential and then loosely by DFT, which in a few left the potential's cell as it was.", "In our tests the cohesive energies of 22 transition metals missed by 0.4 eV per atom on average, and a compound carries its elements' errors in proportion.", "The states at the Fermi level are averaged over about 0.1 eV.", "A label such as Mn1 counts that element's sites, in the structure's order.", "Our list of phases has no other structure of this formula, so none was compared.", "r²SCAN can give a metal moments that are too large, or that the real one lacks, and can choose the wrong order.", "r²SCAN's large moments on Mn made several metals' volumes over 5% too large in our tests."], "values": {"formation_energy_eV_per_atom": -0.206, "energy_above_hull_meV_per_atom": 18, "cohesive_energy_eV_per_atom": 3.52, "band_gap_eV": 0.0, "states_at_fermi_level_per_eV_per_atom": 0.61, "unenhanced_sommerfeld_coefficient_mJ_per_K2_per_mol_of_atoms": 1.43, "density_g_per_cm3": 6.09, "volume_Å3_per_atom": 14.47, "magnetic_order": "ferrimagnetic", "kind_of_order_is_decided_in_this_method": true, "net_moment_μB_per_formula_unit": 16.05, "dimensions_of_bonding": 3, "is_polar": false, "nearest_neighbours_Å": {"Mn–Mn": 2.61, "Mn–Ga": 2.62, "V–Mn": 2.63, "Mn–Al": 2.65}, "neighbours": {"V": "8 Mn (2 at 2.63 and 6 at 2.67 Å) and 6 Ga at 3.03 Å", "Mn1": "8 Mn (6 at 2.65 and 2 at 2.72 Å) and 6 Al at 3.08 Å", "Mn2": "1 V at 2.63 Å, 1 Al at 2.67 Å, 3 Ga at 2.67 Å and 9 Mn (3 at 2.70, 3 at 3.03 and 3 at 3.05 Å)", "Mn3": "7 Mn (1 at 2.61, 3 at 2.65 and 3 at 3.03 Å) and 4 Al (1 at 2.65 and 3 at 2.68 Å)", "Mn4": "8 Mn (4 at 2.61, 3 at 2.70 and 1 at 2.71 Å) and 3 Al at 3.01 Å", "Mn5": "4 Ga at 2.62 Å, 3 V at 2.67 Å and 7 Mn (1 at 2.71, 3 at 3.03 and 3 at 3.11 Å)", "Mn6": "10 Mn (4 at 2.61 to 2.72 and 6 at 3.05 to 3.13 Å), 3 Al at 2.67 Å and 1 Ga at 2.67 Å", "Ga": "8 Mn (4 at 2.62 and 4 at 2.67 Å) and 3 V at 3.03 Å", "Al": "14 Mn (8 at 2.65 to 2.68 and 6 at 3.01 to 3.08 Å)"}, "lowest_mixture_of_other_formulas": [{"formula": "Mn3Ga", "space_group": "I4/mmm", "share_of_atoms": 0.5, "formation_energy_eV_per_atom": -0.172, "structure_is_from": "the Materials Project"}, {"formula": "V3Mn9Al4", "space_group": "R-3m", "share_of_atoms": 0.333, "formation_energy_eV_per_atom": -0.319, "structure_is_from": "the Materials Project"}, {"formula": "Mn3Al", "space_group": "I4/mmm", "share_of_atoms": 0.167, "formation_energy_eV_per_atom": -0.186, "structure_is_from": "our own calculations"}], "energy_above_that_mixture_meV_per_atom": 18}, "structure": {"cell": {"a": 4.342, "c": 42.557}, "sites": [["V", "3a", 0, 0, 0], ["Mn", "3b", 0, 0, 0.5], ["Mn", "6c", 0, 0, 0.0618], ["Mn", "6c", 0, 0, 0.1867], ["Mn", "6c", 0, 0, 0.248], ["Mn", "6c", 0, 0, 0.3117], ["Mn", "6c", 0, 0, 0.4361], ["Ga", "6c", 0, 0, 0.3733], ["Al", "6c", 0, 0, 0.1244]], "relaxed_in": "r²SCAN", "before_relaxation": {"source": "a calculated one, made by putting other elements into a structure from the Materials Project or the Crystallography Open Database and relaxing it with the learned potential PET-OMat", "space_group": "R-3m", "cell": {"a": 4.093, "c": 40.093}, "sites": [["V", "3a", 0, 0, 0], ["Mn", "3b", 0, 0, 0.5], ["Mn", "6c", 0, 0, 0.0627], ["Mn", "6c", 0, 0, 0.1872], ["Mn", "6c", 0, 0, 0.2482], ["Mn", "6c", 0, 0, 0.3121], ["Mn", "6c", 0, 0, 0.4376], ["Ga", "6c", 0, 0, 0.375], ["Al", "6c", 0, 0, 0.1252]]}}, "notes_on_the_results": {"notes": ["The formation energy is relative to bcc V, antiferromagnetic δ-Mn (lower in r²SCAN than its usual form), α-Ga and fcc Al."]}, "run_times": {"relaxation_and_ground_state": ["The learned potential PET-OMat, first guess at the structure, which DFT may not use (16 atoms): 8 s on 4 vCPUs (AMD EPYC).", "r²SCAN single point (16 atoms, 64 k-points, spin-polarised): 5.9 min on 4 vCPUs (Intel Xeon).", "r²SCAN single point, 2 runs (16 atoms, spin-polarised, light settings): 23 s (196 k-points) and 28 s (256 k-points) on 16 vCPUs (AMD EPYC).", "r²SCAN relaxation, 7 runs (spin-polarised): from 18 s (16 atoms, 196 k-points, 6 steps) to 79 s (16 atoms, 196 k-points, 7 steps) on 16 vCPUs, summing to 4.4 min.", "r²SCAN single point, 96 runs (spin-polarised): from 7 s (16 atoms, 256 k-points, light settings) to 36 s (32 atoms, 150 k-points, light settings) on 16 vCPUs, summing to 23 min.", "r²SCAN single point with band energies (16 atoms, 432 k-points, bands at 111 k-points, spin-polarised): 22 s on 16 vCPUs (AMD EPYC).", "Together these used 8.0 vCPU-hours."]}}